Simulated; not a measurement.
{"material": "amorphous In₂O₃", "defect": "V in place of In", "method": "These results are calculated by density functional theory, in the hybrid HSE06 unless a key names another functional. The film is modelled by 6 periodic cells, with no surface, which were chosen from 8 for a low energy and a wide gap. First the learned potential PET-MAD-S 1.6 quenched them from the melt at about 60 K/ps, with springs to keep hot anions from pairing. r²SCAN then aged each by keeping whichever of over 100 local disturbances lowered it, and r²SCAN+rVV10 relaxed it to zero stress. Plain r²SCAN then relaxed its atoms once more. Each site is a random In atom of a cell. The film only relaxes about the defect, and isn't melted or annealed with it, so an impurity that was there during growth may be bonded otherwise. Our plane-wave PAW DFT code relaxed each charge at fixed volume and spin, first in r²SCAN (500 eV) from distorted starts and from the neighbouring charges' structures, and then in HSE06 (450 eV) from the best of those, at the k-point (¼, ¼, ¼), with Γ too for the band edges. Spin–orbit coupling and zero-point motion are left out. Charged cells have Kumagai and Oba's correction, and vertical levels that of Gake et al., both in our own code, with the film's dielectric constants from perturbation theory in r²SCAN, at Γ in one to three of its cells.", "known_error": "In our tests, mostly on vacancies, H and main-group guests in oxides and nitrides, a site's thermodynamic level in HSE06 moved by 0.05 eV in VASP at the same structures (root mean square), by 0.2 in a cell four times as large, and by 0.2 with 60% more starts, which moved a mean of six sites by 0.1. Most hardly moved, and a few by 1 eV or more. Those starts moved HSE06's vertical levels by 0.4 eV, and formation energies in both HSE06 and r²SCAN by 0.2, apart from two sites in Si₃N₄. Where we compared them, HSE06's gaps of such cells lay from about 1.5 eV under measured ones (SiO₂ and AlN) to about 1 over (Nb₂O₅), so whether a level near an edge is in a real film's gap isn't settled.", "check_against_measurements": "In HSE06, eleven vertical levels in amorphous oxides were 0.9 eV from measured absorption, photoemission and detrapping energies (root mean square), which misses our bar of 0.6, though an absorption also has the attraction that these leave out. The error in a change was 1.2 eV, against 2.1 for predicting none. HSE06's thermodynamic levels in two silicate glasses failed against redox potentials in melts: under 80% of pairs were in order, and changes were worse than predicting none. A melt compensates each charge and these cells don't, and the errors follow the defect's charge, by about 1 eV for each unit.", "definitions": "A level is the Fermi level at which two relaxed charges are equal in energy, whatever barrier lies between them. A vertical level keeps the atoms of its first charge, and has no attraction between electron and hole. Each method's edges are its own highest filled and lowest empty levels of the same cell with nothing added. They can be tail states, and they and the film's own traps can lie on the miscoordinated atoms that a fast quench leaves. U is the level at which a charge gains an electron less that at which it loses one. It is given only at sites where every carrier is on or beside the defect, and the spin on the V changes in both steps with no bond between anions made or broken, so its mean needn't be the difference of the mean levels. A carrier counts as spread if under about half of it lies in a sphere of 15 atoms' volume. So small a cell can't hold a shallow, hydrogen-like state. A state with no unpaired electron is spin-restricted. Each method has its own state of each charge, which is the lowest that it found, except that one with a spread carrier has to be 0.7 eV lower to count, and one with a carrier trapped elsewhere 0.5 eV. Charges that weren't tried can be lower, as the film itself can trap further carriers. A bond is any contact within 0.45 Å of the covalent radii's sum that no third atom bridges at over 80°. Formation energies have the Fermi level at the method's own valence edge, and exchange atoms with bcc V and tetragonal In. They leave out what the glass itself gained, where undoing the defect shows a gain. If the V held all the change, its formal valence would be the charge plus 3. An atom's spin or share is that in its Voronoi cell.", "charges_tried": ["+2", "+1", "0", "−1"], "site": "4 of 6", "place_angstrom": [4.85, 0.81, 10.42], "bonds_of_the_In_that_was_there_in_r2scan": "O at 2.07, O at 2.11, O at 2.21, O at 2.28, O at 2.32, O at 2.44 Å", "the_host_cells_atoms_by_number_of_bonds_in_r2scan": {"In": {"5": 16, "6": 25, "7": 1}, "O": {"3": 15, "4": 48}}, "structure_before_relaxing_made_from_the_r2scan_host": {"lattice_angstrom": [[11.065, -0.025, -0.082], [-0.024, 11.405, -0.085], [-0.082, -0.088, 11.053]], "positions_angstrom": {"In1": [8.84, 1.53, 5.08], "In2": [5.05, 3.74, 8.71], "In3": [10.46, 8.5, 9.75], "In4": [7.04, 4.01, 0.15], "In5": [0.55, 2.25, 2.66], "In6": [8.77, 4.31, 2.78], "In7": [9.03, 1.55, -0.04], "In8": [5.13, 9.48, 7.34], "In9": [0.95, 8.67, 1.76], "In10": [2.78, 7.56, 5.02], "In11": [10.3, 5.1, -0.12], "In12": [3.5, 0.3, 2.47], "In13": [4.04, 6.33, 2.35], "In14": [6.45, 11.08, 4.79], "In15": [0.79, 10.84, 4.86], "In16": [10.57, 0.5, 8.07], "In17": [8.68, 9.42, 6.64], "In18": [0.68, 5.56, 2.95], "In19": [6.05, 3.69, 5.42], "In20": [9.14, 5.66, 5.47], "In21": [1.12, 0.3, 11.08], "In22": [3.44, 1.23, 5.98], "In23": [7.94, 6.73, 8.48], "In24": [7.13, 9.77, 10.16], "In25": [9.36, 10.49, 2.14], "In26": [3.61, 3.4, 1.03], "In27": [8.83, 3.24, 8.22], "In28": [1.51, 9.59, 7.67], "In29": [0.26, 3.2, 5.63], "In30": [6.09, 9.17, 1.9], "In31": [4.16, 6.69, 7.74], "In32": [2.34, 1.89, 8.66], "In33": [6.37, 7.32, 4.93], "In34": [6.74, 1.19, 2.37], "In35": [3.03, 4.42, 5.59], "In36": [8.91, 7.4, 1.44], "In37": [6.61, 1.07, 7.85], "In38": [2.28, 6.29, -0.33], "In39": [5.52, 6.6, 10.56], "In40": [0.46, 5.95, 7.73], "In41": [3.27, 9.35, 10.58], "O42": [2.46, 5.11, 1.43], "O43": [6.79, 9.26, 5.71], "O44": [5.92, 10.83, 8.83], "O45": [1.77, 0.32, 7.19], "O46": [2.2, 1.81, 1.49], "O47": [1.46, 8.16, 10.7], "O48": [3.85, 5.66, 9.51], "O49": [8.24, 0.14, 3.56], "O50": [5.25, 4.88, 1.05], "O51": [11.07, 9.81, 3.15], "O52": [3.38, 8.84, 8.47], "O53": [11.06, 6.64, 1.18], "O54": [1.44, 3.82, 3.94], "O55": [8.21, 5.45, 1.16], "O56": [10.47, 10.43, 6.42], "O57": [7.01, 3.02, 7.22], "O58": [8.24, 7.32, 6.39], "O59": [6.63, 5.13, 9.47], "O60": [3.58, 2.87, 10.08], "O61": [9.71, 6.15, 3.46], "O62": [7.8, 11.31, 0.62], "O63": [2.48, 11.9, 4.15], "O64": [3.86, 5.81, 4.33], "O65": [0.76, 5.15, 9.63], "O66": [1.99, 7.34, 3.07], "O67": [10.56, 0.79, 1.21], "O68": [7.02, 8.07, 0.27], "O69": [0.31, 10.41, 9.38], "O70": [11.19, 5.28, 5.73], "O71": [10.65, 3.9, 1.74], "O72": [10.04, 2.18, 6.87], "O73": [2.97, 0.06, 9.98], "O74": [0.15, 7.96, 7.95], "O75": [4.93, 11.21, 6.18], "O76": [8.68, 1.02, 8.98], "O77": [7.92, 2.69, 1.58], "O78": [5.33, 7.76, 3.17], "O79": [5.12, 10.16, 11.28], "O80": [4.01, 7.57, 0.57], "O81": [4.88, 1.68, 1.44], "O82": [0.49, 1.75, 9.63], "O83": [9.27, 5.19, 7.66], "O84": [5.41, 10.93, 2.96], "O85": [4.22, 2.85, 4.88], "O86": [8.98, 3.46, 10.27], "O87": [7.91, 0.17, 6.43], "O88": [4.85, 4.81, 6.9], "O89": [4.44, 1.85, 7.85], "O90": [9.27, 6.75, 10.09], "O91": [8.03, 8.84, 2.69], "O92": [10.06, 9.13, 0.68], "O93": [2.37, 6.24, 6.73], "O94": [9.25, 3.55, 4.64], "O95": [10.9, 1.33, 4.36], "O96": [4.63, 7.86, 6.05], "O97": [5.95, 7.7, 8.6], "O98": [6.3, 2.27, 9.95], "O99": [6.77, 1.96, 4.41], "O100": [7.1, 5.35, 4.65], "O101": [8.53, 9.07, 8.74], "O102": [2.01, 3.03, 6.82], "O103": [2.29, 10.34, 1.26], "O104": [1.96, 9.29, 5.66], "V105": [4.85, 0.81, 10.42]}}, "gap_in_hse06_ev": 2.11, "gap_in_r2scan_ev": 1.12, "levels": [{"charges": "+2/+1", "above_valence_edge_in_hse06_ev": 1.47, "below_conduction_edge_in_hse06_ev": 0.65, "above_valence_edge_in_r2scan_ev": 1.12}, {"charges": "+1/0", "above_valence_edge_in_hse06_ev": 2.73, "below_conduction_edge_in_hse06_ev": -0.61, "above_valence_edge_in_r2scan_ev": 2.15, "notes_on_hse06": ["Here it lies above the conduction edge, so charge 0 is at best metastable."]}, {"charges": "0/−1", "above_valence_edge_in_hse06_ev": null, "below_conduction_edge_in_hse06_ev": null, "notes_on_hse06": ["Here there is no value, as a carrier is spread over the cell at charge −1."]}], "vertical_levels": [{"from_charge": "+1", "to_charge": "+2", "above_valence_edge_in_hse06_ev": 0.4, "below_conduction_edge_in_hse06_ev": 1.71}, {"from_charge": "0", "to_charge": "+1", "above_valence_edge_in_hse06_ev": 0.99, "below_conduction_edge_in_hse06_ev": 1.12}], "u_by_charge_in_hse06_ev": {"+1": 1.26}, "states_in_hse06": [{"charge": "+2", "unpaired_electrons": 0, "lowest_of_the_charges_tried_at_fermi_levels": "below 1.47 eV", "formation_energy_in_r2scan_ev": -4.73, "correction_included_in_hse06_ev": 0.33, "bonds_of_the_added_V": "O at 1.63, O at 1.76, O at 1.80, O at 1.92, O at 2.07 Å", "unpaired_electrons_tried_in_either_method": [0], "starts": {"HSE06": 1, "r²SCAN": 8}, "largest_force_ev_per_angstrom": 0.017, "relaxed_positions_of_atoms_that_moved_over_0.15_angstrom": {"In3": [10.67, 8.45, 9.74], "In4": [6.92, 3.99, 0.27], "In7": [9.16, 1.63, 0.13], "In13": [4.19, 6.24, 2.32], "In17": [8.72, 9.58, 6.51], "In23": [8.12, 7.0, 8.28], "In24": [7.75, 10.16, 10.04], "In27": [8.7, 3.4, 8.15], "In28": [1.66, 9.66, 7.65], "In31": [4.16, 6.69, 7.57], "In32": [2.29, 2.18, 8.69], "In36": [8.88, 7.45, 1.18], "In37": [6.23, 1.08, 7.8], "In38": [2.28, 5.88, -0.48], "In39": [5.72, 6.87, 10.32], "In41": [3.3, 9.07, 10.66], "O44": [5.96, 10.89, 9.06], "O45": [1.82, 0.41, 7.35], "O47": [1.59, 7.86, 10.8], "O48": [3.89, 6.16, 9.5], "O49": [8.24, 0.05, 3.7], "O50": [5.2, 4.56, 1.35], "O52": [3.49, 9.06, 8.58], "O57": [6.84, 3.01, 7.37], "O58": [8.41, 7.49, 6.17], "O59": [6.44, 5.02, 9.64], "O60": [3.23, 3.58, 10.0], "O61": [9.78, 6.01, 3.46], "O62": [7.84, 11.39, 0.8], "O65": [0.59, 5.08, 9.52], "O68": [7.15, 8.42, 0.0], "O69": [0.61, 10.36, 9.44], "O71": [10.65, 3.81, 1.61], "O72": [9.95, 2.18, 7.04], "O73": [3.47, 0.62, 10.15], "O74": [0.36, 8.0, 7.98], "O75": [4.91, 11.31, 6.35], "O76": [8.91, 0.47, 9.42], "O79": [4.99, 10.36, 11.36], "O80": [4.51, 7.74, 0.73], "O81": [4.92, 1.47, 1.3], "O82": [0.58, 1.71, 9.75], "O83": [9.11, 5.3, 7.59], "O86": [8.84, 3.39, 10.19], "O87": [7.8, 0.26, 6.57], "O89": [4.28, 2.05, 7.86], "O91": [8.07, 8.78, 2.56], "O92": [10.12, 9.23, 0.56], "O97": [6.08, 7.63, 8.34], "O98": [5.98, 1.95, 10.15], "O100": [7.04, 5.39, 4.84], "O101": [8.74, 9.07, 8.57], "O103": [2.33, 10.3, 1.12], "V105": [5.01, 0.52, 10.65]}}, {"charge": "+1", "unpaired_electrons": 1, "carriers": "on or beside the defect", "lowest_of_the_charges_tried_at_fermi_levels": "above 1.47 eV", "formation_energy_in_r2scan_ev": -3.61, "correction_included_in_hse06_ev": 0.05, "bonds_of_the_added_V": "O at 1.66, O at 1.90, O at 1.96, O at 1.97, O at 2.06 Å", "atoms_with_most_spin": [{"atom": "V105", "spin": 0.98}], "unpaired_electrons_tried_in_either_method": [1], "starts": {"HSE06": 1, "r²SCAN": 8}, "largest_force_ev_per_angstrom": 0.041, "relaxed_positions_of_atoms_that_moved_over_0.15_angstrom": {"In3": [10.66, 8.45, 9.74], "In4": [6.9, 3.94, 0.22], "In7": [9.15, 1.62, 0.13], "In12": [3.55, 0.17, 2.41], "In13": [4.19, 6.23, 2.32], "In17": [8.71, 9.59, 6.52], "In23": [8.09, 6.99, 8.29], "In24": [7.71, 10.15, 10.05], "In27": [8.69, 3.41, 8.15], "In28": [1.65, 9.66, 7.66], "In31": [4.17, 6.69, 7.56], "In32": [2.29, 2.15, 8.69], "In36": [8.85, 7.45, 1.18], "In37": [6.24, 1.11, 7.87], "In38": [2.29, 5.89, -0.47], "In39": [5.7, 6.85, 10.33], "In41": [3.3, 9.08, 10.69], "O44": [5.94, 10.89, 9.08], "O45": [1.82, 0.4, 7.32], "O47": [1.58, 7.86, 10.8], "O48": [3.9, 6.11, 9.48], "O49": [8.24, 0.06, 3.71], "O50": [5.21, 4.59, 1.31], "O52": [3.47, 9.04, 8.58], "O53": [10.91, 6.63, 1.14], "O56": [10.48, 10.58, 6.4], "O57": [6.86, 3.02, 7.32], "O58": [8.39, 7.5, 6.17], "O59": [6.48, 5.05, 9.6], "O60": [3.2, 3.57, 10.01], "O62": [7.81, 11.39, 0.8], "O65": [0.59, 5.1, 9.53], "O68": [7.13, 8.41, 0.01], "O69": [0.58, 10.36, 9.43], "O72": [9.94, 2.19, 7.03], "O73": [3.35, 0.6, 10.17], "O74": [0.34, 8.0, 7.97], "O75": [4.91, 11.32, 6.38], "O76": [8.88, 0.46, 9.42], "O79": [4.87, 10.3, 11.46], "O80": [4.46, 7.67, 0.72], "O81": [4.92, 1.52, 1.31], "O83": [9.11, 5.31, 7.58], "O86": [8.87, 3.38, 10.18], "O87": [7.79, 0.27, 6.59], "O89": [4.27, 2.05, 7.85], "O91": [8.03, 8.78, 2.56], "O92": [10.09, 9.22, 0.56], "O97": [6.06, 7.65, 8.35], "O98": [5.99, 2.1, 10.06], "O100": [7.03, 5.41, 4.82], "O101": [8.71, 9.07, 8.58], "V105": [4.94, 0.55, 10.62]}}, {"charge": "0", "unpaired_electrons": 2, "carriers": "on or beside the defect", "formation_energy_in_r2scan_ev": -1.47, "bonds_of_the_added_V": "O at 1.96, O at 1.98, O at 2.00, O at 2.07, O at 2.26, O at 2.48 Å", "atoms_with_most_spin": [{"atom": "V105", "spin": 1.87}], "other_minima": [{"uncorrected_energy_over_this_in_hse06_ev": 1.09, "unpaired_electrons": 0, "carriers": "some spread over the cell"}], "unpaired_electrons_tried_in_either_method": [0, 2], "starts": {"HSE06": 2, "r²SCAN": 12}, "largest_force_ev_per_angstrom": 0.013, "relaxed_positions_of_atoms_that_moved_over_0.15_angstrom": {"In7": [9.05, 1.59, 0.11], "In23": [8.0, 6.87, 8.38], "In24": [7.56, 10.13, 10.04], "In27": [8.71, 3.35, 8.2], "In36": [8.82, 7.47, 1.16], "In37": [6.34, 1.02, 7.87], "In39": [5.56, 6.74, 10.4], "O58": [8.34, 7.39, 6.27], "O60": [3.68, 2.76, 10.14], "O61": [9.81, 6.03, 3.54], "O62": [7.77, 11.35, 0.81], "O68": [6.99, 8.35, 0.04], "O69": [0.46, 10.38, 9.36], "O70": [11.13, 5.14, 5.9], "O72": [9.94, 2.16, 7.02], "O73": [3.08, 0.16, 10.06], "O76": [8.76, 0.47, 9.37], "O79": [4.84, 10.45, 11.53], "O97": [5.98, 7.57, 8.42], "O98": [6.23, 2.1, 10.02], "O101": [8.63, 9.01, 8.62], "V105": [4.81, 0.86, 10.65]}}, {"charge": "−1", "unpaired_electrons": 3, "carriers": "some spread over the cell", "bonds_of_the_added_V": "O at 1.96, O at 1.98, O at 2.00, O at 2.06, O at 2.28, O at 2.46 Å", "atoms_with_most_spin": [{"atom": "V105", "spin": 1.87}], "other_minima": [{"uncorrected_energy_over_this_in_hse06_ev": 0.01, "unpaired_electrons": 1}], "unpaired_electrons_tried_in_either_method": [1, 3], "starts": {"HSE06": 4, "r²SCAN": 12}, "largest_force_ev_per_angstrom": 0.042, "relaxed_positions_of_atoms_that_moved_over_0.15_angstrom": {"In7": [9.05, 1.58, 0.11], "In23": [7.99, 6.86, 8.39], "In24": [7.56, 10.12, 10.04], "In27": [8.72, 3.36, 8.2], "In30": [6.11, 9.28, 1.8], "In36": [8.82, 7.47, 1.17], "In37": [6.34, 1.03, 7.88], "In39": [5.56, 6.72, 10.41], "O58": [8.33, 7.38, 6.27], "O60": [3.67, 2.76, 10.14], "O61": [9.8, 6.04, 3.54], "O62": [7.76, 11.34, 0.82], "O68": [6.99, 8.35, 0.05], "O70": [11.14, 5.15, 5.88], "O72": [9.95, 2.16, 7.02], "O73": [3.08, 0.16, 10.06], "O76": [8.76, 0.46, 9.37], "O79": [4.84, 10.45, 11.53], "O87": [7.84, 0.2, 6.57], "O97": [5.97, 7.58, 8.43], "O98": [6.23, 2.09, 10.02], "O101": [8.62, 9.0, 8.62], "V105": [4.82, 0.86, 10.64]}}]}